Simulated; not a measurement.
{"material": "amorphous SiO₂/largely crystalline HfO₂ with an oxide layer of 75% Al and 25% Sr", "family": "dipole layers between amorphous silica and largely crystalline hafnia", "design": {"dopant": "Al", "codopant": "Sr", "share": 25}, "added_cations_1e14_per_cm2": {"Al": 5.44, "Sr": 1.81}, "method": "Learned potentials made this structure. NEP89 quenched the two films, and PET-MAD relaxed them, and then, with every mass set to 25 u, melted the middle of the stack at 5000 K, held it at 3200 K for 4.5 ps, cooled it to 1400 K in 9 ps and then to 100 K, and relaxed it. r²SCAN at 500 eV (PAW, Γ point, dipole correction) then relaxed it for up to 12 steps, towards 0.12 eV/Å. Atoms tagged 0 stayed where the potentials put them, and those tagged 2 moved as one body. The undoped stacks' and crystalline oxides' values were calculated beforehand in the DFT code, with the same PAW files. A threshold shift is the vacuum step of a blank, which is the same stack with a layer of HfO₂, less this stack's.", "check_against_measurements": "This method missed its check: for six elements, differences between mean shifts were 0.32 V off, where 0.25 was allowed and predicting no change gives 0.44. That supports a large change's direction, and not its size. The other quantities are unchecked. Measured with Al alone, in other stacks: +40 mV for each 10¹⁴/cm² (Suarez-Segovia et al., IEEE Electron Device Letters), and +0.12 V for 0.56 nm of its oxide (Zheng et al., IEEE Transactions on Electron Devices, 2022). Measured with Sr alone, in other stacks: the most negative of five caps of unknown dose (Kirsch et al., Applied Physics Letters, 2008), whose shifts were 0.25 to 0.6 V in size (Sivasubramani et al., VLSI Symposium 2007).", "limits": "There is no silicon channel, gate metal or fixed charge, and the layer was put at the interface by hand. The potentials have no explicit long-range electrostatics. PET-MAD's energies favour large dipoles more than r²SCAN's do, so it probably exaggerates differences between layers. The slab's free faces can set its gap. The melt's height is fixed by an assumed volume for each oxide, which the added thickness mostly repeats.", "note": "This is one small glass. Its step scatters from glass to glass by 0.6 to 1.2 V, depending on the layer, so only the mean of many is a prediction. A state's shares are as the DFT code divides it among the atoms, and another division would give other shares.", "zero_of_the_shifts": "The blank only adds HfO₂ to HfO₂, which should shift nothing, yet its vacuum step lies 0.26 ± 0.05 V from that of the stack with no layer, for an unknown cause. So the zero of these shifts is unsure by about that much, and those from the blank were mostly more negative than the measured ones. This layer's mean shift is negative from the blank and positive from the stack with no layer, so the calculation doesn't show which way it moves a threshold.", "threshold_shift_of_all_cells_V": {"mean": -0.218, "standard_error": 0.081, "cells": 128, "mean_from_the_stack_with_no_layer": 0.046}, "r2SCAN": {"vacuum_step_hafnia_less_silica_eV": -3.217, "slab_gap_eV": 3.079, "highest_filled_state_shares": {"O": 0.95, "Si": 0.02, "Hf": 0.0, "Al": 0.02, "Sr": 0.0}, "lowest_empty_state_shares": {"O": 0.39, "Si": 0.0, "Hf": 0.6, "Al": 0.0, "Sr": 0.0}, "threshold_shift_V": 2.301, "largest_force_left_eV_per_angstrom": 0.094, "dopants": {"Al": {"effective_coordination_number": 3.74, "oxygen_bond_angstrom": 1.752, "share_of_its_oxygens_on_Si": 0.48, "share_of_its_oxygens_on_Hf": 0.48}, "Sr": {"effective_coordination_number": 5.78, "oxygen_bond_angstrom": 2.521, "share_of_its_oxygens_on_Si": 0.45, "share_of_its_oxygens_on_Hf": 0.45}}, "Si_O_Si_bridges": 41, "oxygens_on_one_Si": 14, "O_O_bonds": 0}, "structure_from_the_learned_potentials": {"cell_angstrom": [10.5, 10.5, 29.0], "elements": "O O O O O O O O O O Si O O Si O Si O Si Si Si O O Si O Si Si O O O O O O O O O Si Si Si Si O O O O Si Si Si Si O O O O O O Si O Si Si Si O Si Si O O O Si O O O O O O O O O Hf O O Hf O O O O Hf Hf O Hf Hf O O O O O O O Hf Hf Hf O O O Hf O O O O Hf O O O O O Hf Hf O O O O Hf O O O Hf Hf O O Hf Hf O O O Hf O Hf O O Hf Hf O Hf O Hf O O O O O Al O Sr O O Sr O O O Al Al Al Al O O O Al", "tags": "1111110101100110011011001100011111101000000011001010110101000101010000002122121222221111211211111221122111122212122222112121221122222111112122111111111111111111111", "positions_angstrom": [[1.232, 5.411, 10.45], [4.91, 7.682, 13.554], [0.883, 2.221, 11.846], [0.987, 0.103, 10.336], [9.529, 6.325, 11.238], [0.588, 4.776, 12.829], [4.453, 9.65, 6.9], [9.698, 2.912, 13.7], [8.537, 1.467, 6.451], [8.936, 9.982, 10.89], [2.281, 4.291, 9.927], [7.376, 3.233, 5.138], [0.946, 4.693, 7.14], [3.814, 3.399, 12.633], [5.713, 0.18, 10.736], [6.876, 3.673, 9.061], [5.668, 2.308, 6.663], [4.701, 0.851, 11.802], [1.624, 0.809, 11.6], [7.638, 4.477, 6.179], [7.477, 4.796, 10.056], [6.978, 2.121, 9.534], [7.037, 1.801, 5.923], [3.736, 7.984, 8.958], [10.355, 3.372, 12.301], [10.077, 10.181, 9.721], [4.227, 7.091, 6.552], [0.634, 2.072, 6.731], [2.06, 8.692, 7.033], [6.784, 7.681, 16.758], [4.354, 4.816, 13.203], [3.253, 5.3, 9.039], [8.393, 9.58, 17.841], [9.615, 8.747, 13.132], [1.335, 7.308, 12.456], [10.15, 5.696, 7.163], [8.523, 9.722, 12.517], [1.544, 3.213, 7.469], [5.978, 0.838, 9.31], [6.539, 0.26, 5.546], [0.088, 8.867, 8.865], [5.784, 6.479, 8.528], [7.687, 3.846, 7.677], [4.573, 2.698, 7.789], [5.704, 9.085, 13.63], [4.345, 6.503, 9.366], [0.469, 8.68, 7.283], [9.09, 5.178, 6.038], [4.674, 6.526, 10.911], [5.279, 3.87, 8.703], [8.384, 0.578, 13.372], [10.352, 9.984, 6.508], [3.195, 0.93, 11.262], [8.32, 8.073, 17.101], [9.738, 0.863, 8.638], [0.57, 6.075, 11.796], [5.798, 6.813, 6.921], [9.07, 5.18, 10.164], [4.536, 1.378, 8.745], [9.944, 0.983, 7.037], [3.575, 8.362, 7.37], [7.052, 8.993, 12.75], [6.461, 5.6, 6.092], [2.897, 2.699, 13.739], [6.073, 9.755, 6.762], [5.066, 2.364, 12.264], [9.519, 5.755, 8.657], [6.605, 8.215, 6.61], [3.15, 3.108, 7.128], [6.627, 10.364, 8.178], [1.504, 2.949, 9.057], [10.481, 7.232, 6.766], [4.689, 1.298, 22.045], [1.813, 6.931, 16.788], [1.187, 8.019, 23.434], [1.184, 9.273, 21.851], [8.528, 7.04, 18.43], [6.435, 5.434, 22.334], [7.58, 2.525, 15.601], [1.189, 6.547, 22.047], [6.435, 4.059, 23.804], [8.183, 9.275, 21.852], [9.936, 5.436, 22.334], [4.688, 2.767, 23.436], [3.344, 9.513, 16.85], [1.284, 3.713, 19.669], [10.039, 0.656, 17.903], [9.89, 4.488, 19.904], [8.186, 6.55, 22.044], [7.409, 4.55, 17.909], [4.799, 2.024, 18.237], [1.19, 4.021, 21.854], [8.386, 2.15, 18.312], [1.431, 8.987, 14.943], [2.923, 6.274, 18.476], [1.068, 8.654, 19.878], [2.904, 1.111, 18.297], [2.938, 1.62, 23.862], [2.936, 4.06, 23.813], [2.984, 2.55, 19.835], [8.001, 3.808, 19.746], [9.932, 1.621, 23.862], [2.938, 6.871, 23.862], [6.415, 7.792, 19.811], [5.48, 9.954, 18.057], [6.317, 6.305, 18.389], [1.612, 4.644, 17.932], [6.436, 9.311, 23.81], [8.187, 1.302, 22.036], [4.686, 6.549, 22.043], [0.922, 9.559, 17.951], [9.934, 0.185, 22.335], [4.659, 3.632, 19.734], [6.435, 6.868, 23.861], [9.936, 6.87, 23.86], [4.692, 9.274, 21.849], [4.684, 4.022, 21.853], [2.936, 0.185, 22.334], [4.609, 7.497, 17.916], [0.826, 1.896, 18.802], [1.185, 1.297, 22.051], [4.688, 8.96, 19.723], [4.688, 8.019, 23.434], [9.878, 7.838, 20.568], [2.937, 9.312, 23.803], [8.186, 2.769, 23.43], [6.526, 1.091, 18.616], [9.808, 10.335, 20.011], [8.186, 4.027, 21.848], [6.441, 1.618, 23.859], [8.185, 8.019, 23.435], [9.935, 4.062, 23.806], [6.439, 0.182, 22.334], [2.932, 5.054, 20.207], [2.336, 1.697, 16.596], [10.465, 6.122, 17.465], [8.334, 8.759, 19.908], [6.43, 2.547, 20.063], [1.186, 2.77, 23.438], [3.046, 10.314, 20.022], [2.937, 5.432, 22.339], [9.931, 9.312, 23.807], [0.94, 6.793, 19.096], [6.559, 10.39, 20.218], [4.756, 10.296, 13.027], [1.485, 10.34, 12.862], [1.798, 8.698, 16.547], [3.112, 3.714, 11.17], [1.207, 3.428, 15.324], [3.027, 7.792, 19.885], [9.572, 3.783, 10.921], [3.059, 0.416, 14.701], [6.485, 5.157, 20.194], [9.613, 7.614, 16.285], [5.654, 9.494, 15.201], [8.317, 3.457, 16.804], [4.584, 6.357, 12.567], [0.813, 8.77, 13.348], [8.777, 1.7, 14.608], [9.752, 4.456, 16.633], [9.864, 1.241, 16.052], [4.654, 5.026, 18.272], [5.069, 8.856, 16.714]]}, "structure_after_r2SCAN": {"cell_angstrom": [10.5, 10.5, 29.0], "elements": "O O O O O O O O O O Si O O Si O Si O Si Si Si O O Si O Si Si O O O O O O O O O Si Si Si Si O O O O Si Si Si Si O O O O O O Si O Si Si Si O Si Si O O O Si O O O O O O O O O Hf O O Hf O O O O Hf Hf O Hf Hf O O O O O O O Hf Hf Hf O O O Hf O O O O Hf O O O O O Hf Hf O O O O Hf O O O Hf Hf O O Hf Hf O O O Hf O Hf O O Hf Hf O Hf O Hf O O O O O Al O Sr O O Sr O O O Al Al Al Al O O O Al", "tags": "1111110101100110011011001100011111101000000011001010110101000101010000002122121222221111211211111221122111122212122222112121221122222111112122111111111111111111111", "positions_angstrom": [[1.272, 5.333, 10.512], [5.026, 7.498, 13.594], [0.941, 2.254, 11.831], [0.966, 0.105, 10.358], [9.546, 6.297, 11.235], [0.531, 4.746, 12.865], [4.453, 9.65, 6.9], [9.686, 2.8, 13.648], [8.537, 1.467, 6.451], [8.943, 9.903, 10.857], [2.324, 4.251, 9.93], [7.376, 3.233, 5.138], [0.946, 4.693, 7.14], [3.912, 3.286, 12.585], [5.728, 0.084, 10.689], [6.876, 3.673, 9.061], [5.668, 2.308, 6.663], [4.726, 0.706, 11.776], [1.613, 0.802, 11.616], [7.638, 4.477, 6.179], [7.475, 4.794, 10.065], [6.968, 2.123, 9.561], [7.037, 1.801, 5.923], [3.736, 7.984, 8.958], [10.343, 3.345, 12.272], [10.078, 10.171, 9.702], [4.227, 7.091, 6.552], [0.634, 2.072, 6.731], [2.06, 8.692, 7.033], [6.941, 7.485, 16.631], [4.537, 4.669, 13.155], [3.256, 5.297, 9.049], [8.561, 9.376, 17.701], [9.644, 8.706, 13.157], [1.343, 7.269, 12.447], [10.15, 5.696, 7.163], [8.543, 9.615, 12.455], [1.544, 3.213, 7.469], [5.978, 0.838, 9.31], [6.539, 0.26, 5.546], [0.088, 8.867, 8.865], [5.784, 6.479, 8.528], [7.687, 3.846, 7.677], [4.573, 2.698, 7.789], [5.785, 8.924, 13.566], [4.347, 6.503, 9.358], [0.469, 8.68, 7.283], [9.09, 5.178, 6.038], [4.692, 6.513, 10.909], [5.279, 3.87, 8.703], [8.321, 0.469, 13.294], [10.352, 9.984, 6.508], [3.199, 0.826, 11.316], [8.483, 7.873, 16.953], [9.738, 0.863, 8.638], [0.574, 6.032, 11.809], [5.798, 6.813, 6.921], [9.068, 5.17, 10.149], [4.536, 1.378, 8.745], [9.944, 0.983, 7.037], [3.575, 8.362, 7.37], [7.103, 8.822, 12.653], [6.461, 5.6, 6.092], [2.985, 2.614, 13.704], [6.073, 9.755, 6.762], [5.127, 2.201, 12.254], [9.519, 5.755, 8.657], [6.605, 8.215, 6.61], [3.15, 3.108, 7.128], [6.627, 10.364, 8.178], [1.504, 2.949, 9.057], [10.481, 7.232, 6.766], [4.849, 1.008, 21.922], [2.008, 6.759, 16.675], [1.347, 7.729, 23.312], [1.344, 8.983, 21.729], [8.693, 6.839, 18.283], [6.596, 5.144, 22.212], [7.63, 2.293, 15.591], [1.349, 6.257, 21.924], [6.595, 3.77, 23.682], [8.343, 8.985, 21.729], [10.096, 5.146, 22.212], [4.848, 2.477, 23.314], [3.507, 9.376, 16.821], [1.432, 3.483, 19.532], [10.195, 0.456, 17.758], [10.049, 4.279, 19.849], [8.346, 6.26, 21.922], [7.548, 4.334, 17.811], [4.956, 1.77, 18.118], [1.35, 3.732, 21.732], [8.565, 1.935, 18.226], [1.598, 8.868, 14.874], [3.08, 6.04, 18.335], [1.223, 8.42, 19.751], [3.059, 0.848, 18.168], [3.098, 1.33, 23.74], [3.096, 3.771, 23.69], [3.132, 2.311, 19.687], [8.164, 3.584, 19.632], [10.092, 1.331, 23.739], [3.098, 6.581, 23.74], [6.564, 7.547, 19.697], [5.671, 9.717, 17.968], [6.47, 6.087, 18.255], [1.752, 4.432, 17.796], [6.596, 9.021, 23.687], [8.347, 1.013, 21.914], [4.847, 6.26, 21.92], [1.084, 9.352, 17.84], [10.094, -0.105, 22.213], [4.81, 3.381, 19.6], [6.595, 6.578, 23.739], [10.096, 6.581, 23.738], [4.853, 8.984, 21.727], [4.844, 3.732, 21.731], [3.096, -0.105, 22.212], [4.762, 7.284, 17.773], [0.94, 1.675, 18.719], [1.346, 1.008, 21.929], [4.845, 8.716, 19.596], [4.848, 7.729, 23.312], [10.034, 7.597, 20.446], [3.097, 9.022, 23.681], [8.346, 2.479, 23.308], [6.697, 0.868, 18.492], [9.971, 10.078, 19.898], [8.347, 3.737, 21.726], [6.601, 1.328, 23.737], [8.346, 7.729, 23.313], [10.095, 3.772, 23.683], [6.599, -0.108, 22.211], [3.082, 4.803, 20.083], [2.399, 1.498, 16.537], [10.628, 5.935, 17.319], [8.499, 8.515, 19.774], [6.588, 2.316, 19.934], [1.346, 2.481, 23.316], [3.185, 10.06, 19.929], [3.097, 5.143, 22.217], [10.092, 9.022, 23.684], [1.089, 6.57, 18.961], [6.728, 10.158, 20.105], [4.793, 10.089, 12.953], [1.41, 10.368, 12.902], [1.985, 8.524, 16.454], [3.206, 3.641, 11.138], [1.264, 3.224, 15.21], [3.187, 7.543, 19.75], [9.565, 3.759, 10.9], [3.166, 0.304, 14.609], [6.653, 4.923, 20.079], [9.775, 7.414, 16.138], [5.792, 9.381, 15.128], [8.446, 3.253, 16.714], [4.722, 6.219, 12.537], [0.847, 8.731, 13.322], [8.807, 1.544, 14.52], [9.868, 4.259, 16.555], [9.957, 1.07, 15.928], [4.813, 4.805, 18.166], [5.227, 8.67, 16.605]]}, "run_times": ["melt and quench of 2 cells with the learned potential PET-MAD, 64 runs (163 atoms): 3,071 to 5,896 s each on 4 vCPUs (AMD EPYC, Intel Xeon).", "r²SCAN relaxation, 128 runs (163 atoms): 116 to 960 s each on 16 vCPUs (AMD EPYC, Intel Xeon).", "HSE06 single point, 4 runs (163 atoms): 497 to 855 s each on 16 vCPUs (AMD EPYC, Intel Xeon)."]}